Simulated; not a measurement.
{"formula": "La3Ga5HfO14", "space_group": "P321", "property": "surface energy and band edges", "of": {"face": "(1 1 -2 1)", "terminations": ["half a plane of O, with O at 0.39 Å beneath it as cut", "half a plane of O, with O at 0.16 Å beneath it as cut"]}, "method": {"name": "r²SCAN on a slab", "program": "dft"}, "notes": ["The cut leaves half of one plane on each side, and a face that ends in a whole plane can have very different values.", "The cut breaks 8.4 La–O (2.43 to 2.92 Å), 4.2 Ga–O (1.85 to 1.86 Å) and 1.1 Hf–O (2.08 Å) bonds per nm², for the two new faces together.", "The slab's two sides differ, so its energy and stress are their means, and any pair of numbers is in the order of the terminations.", "The slab is bare and stoichiometric. A learned potential (PET-OMat) chose its cut.", "The values leave out spin–orbit coupling.", "The remaining notes are on the crystal's structure and ground state.", "The gap in r²SCAN is typically 20 to 30% too narrow, by our tests."], "caution": "Some of these results are doubtful; see the notes after them.", "values": {"mean_surface_energy_J_per_m2": null, "ionisation_energy_eV": null, "electron_affinity_eV": null}, "structure": {"cell": {"a": 8.297, "c": 5.16}, "sites": [["La", "3e", 0.4264, 0, 0], ["Ga", "2d", "1/3", "2/3", 0.469], ["Ga", "3f", 0.7536, 0, 0.5], ["Hf", "1a", 0, 0, 0], ["O", "2d", "1/3", "2/3", 0.8185], ["O", "6g", 0.0829, 0.2281, 0.7568], ["O", "6g", 0.1469, 0.6879, 0.3034]], "relaxed_in": "r²SCAN", "starting_structure": "a calculated one from the Materials Project", "slab": {"atoms": 138, "thickness_A": 19.4, "surface_cell": {"a": 9.77, "b": 9.77, "gamma": 94.7}}}, "ground_state": {"method": "r²SCAN", "program": "dft", "energy_above_hull_meV_per_atom": 2, "magnetic_order": "none"}, "notes_on_the_results": {"notes": ["As cut, the slab has an electric field inside, from a polar cut or from charge that passes between its sides, and it wasn't relaxed. Another termination of this face needn't have one. Such a field tilts a slab's levels, and makes its energy depend on its thickness. So its figures are unreliable, and none is given as a value."], "on_the_method": {"known_error": "None applies, since it gives no value."}}, "run_times": {"this_property": ["The learned potential PET-OMat, first guess at the structure, which DFT may not use (23 atoms): 9 s on 4 vCPUs (AMD EPYC).", "The learned potential PET-OMat, screening and relaxations of candidate slabs, 5 runs: from 94 s (at most 128 atoms, 1 face) to 10 min (at most 128 atoms, 12 faces) on 16 vCPUs, summing to 19 min.", "r²SCAN single point, 20 runs: from 18 s (46 atoms, 6 k-points, cell with vacuum) to 20 min (138 atoms, 36 k-points, cell with vacuum) on 16 vCPUs, summing to 87 min.", "r²SCAN single point, 4 runs (23 atoms): from 49 s (54 k-points) to 81 s (72 k-points) on 4 vCPUs (Intel Xeon), summing to 4.1 min.", "r²SCAN relaxation in a fixed cell, 4 runs (cell with vacuum): from 49 s (46 atoms, 8 k-points, 10 steps) to 2.5 min (138 atoms, 4 k-points, 8 steps) on 16 vCPUs, summing to 6.7 min.", "r²SCAN single point with band energies, 2 runs (cell with vacuum): 5.2 min (69 atoms, 12 k-points, bands at 29 k-points) and 10 min (138 atoms, 9 k-points, bands at 14 k-points) on 16 vCPUs (Intel Xeon).", "r²SCAN single point with band energies (23 atoms, 36 k-points, bands at 1 k-point): 26 s on 4 vCPUs (Intel Xeon).", "HSE06 single point with band energies (23 atoms, 36 k-points, bands at 2 k-points): 36 s on 16 vCPUs (AMD EPYC).", "HSE06 single point, 2 runs (cell with vacuum): 2.1 min (46 atoms, 6 k-points) and 3.8 min (92 atoms, 4 k-points) on 16 vCPUs.", "Together these used 36 vCPU-hours.", "These runs were for 6 cuts of its faces together."]}}